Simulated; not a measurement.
{"formula": "CsGeSb", "space_group": "P3m1", "property": "spin–orbit splittings at the band edges", "method": {"name": "r²SCAN with spin–orbit coupling", "program": "dft", "known_error": "In our tests on 11 semiconductors with no atom heavier than tellurium, r²SCAN's split-off energies were typically 5% under the measured ones (in Carrier and Wei, arXiv:cond-mat/0403409), while its gaps are usually too narrow, and its spin splittings have had only one test against measurement (Sakano et al., arXiv:1205.3005)."}, "notes": ["The bands, and so the gap, were made self-consistent with spin–orbit coupling, with no atom moved.", "Coordinates of k are in the reciprocal axes of the conventional cell.", "The remaining notes are on the crystal's structure and ground state.", "The ground state's two gaps alone don't show whether spin–orbit coupling has inverted the bands.", "With spin–orbit coupling a gap in r²SCAN+rVV10 is usually too narrow, unless the bands are inverted, so it needn't be nearer the real one than the gap without."], "caution": "Some of these results are doubtful; see the notes after them.", "values": {"r²SCAN_gap_without_the_coupling_eV": 0.26, "r²SCAN_gap_with_the_coupling_eV": 0.11, "valence_top_at": "near k = (0.03, 0.03, 0.5)", "conduction_bottom_at": "near k = (0.04, 0, 0.49)", "valence_spin_splitting_meV": 230, "conduction_spin_splitting_meV": 79}, "structure": {"cell": {"a": 4.25, "c": 6.779}, "sites": [["Cs", "1a", 0, 0, 0], ["Ge", "1b", "1/3", "2/3", 0.3833], ["Sb", "1c", "2/3", "1/3", 0.5683]], "relaxed_in": "r²SCAN+rVV10", "starting_structure": "a calculated one from the Alexandria database"}, "ground_state": {"method": "r²SCAN+rVV10", "program": "dft", "energy_above_hull_meV_per_atom": 75, "magnetic_order": "none"}, "notes_on_the_results": {"notes": ["In so narrow a gap the coupling may have inverted the bands, which this calculation doesn't check.", "Without the coupling, neither edge is a threefold level that lies clear of the other bands, so no split-off energy is given.", "Spins at the valence edge: the band's two branches lie 230 meV apart. The edge lies 0.098 Å⁻¹ from A, where time reversal makes them meet, and 373 meV higher than the band there. That is more than the splitting, so the edge has been moved by something else, and no linear coefficient describes it. Close to A the band's branches part by 2αk, with α of 1.72 eV Å across [0 0 1] and next to nothing along it, which doesn't count as the edge's.", "Spins at the conduction edge: the band's two branches lie 79 meV apart. The edge lies 0.071 Å⁻¹ from A, where time reversal makes them meet, and 43 meV lower than the band there. The mean of the two branches is lower at the edge too, and without the coupling the edge already lies 0.05 Å⁻¹ from A. So it has been moved by something besides the splitting, and no linear coefficient describes it. Close to A the band's branches part by 2αk, with α of 0.36 eV Å across [0 0 1] and next to nothing along it, which doesn't count as the edge's.", "The remaining notes are on the crystal's structure and ground state.", "In r²SCAN+rVV10, a gap as narrow as this crystal's is often half the real one, or less."]}, "run_times": {"this_property": ["r²SCAN single point, 2 runs (3 atoms): 6 s (108 k-points) and 10 s (450 k-points) on 4 vCPUs (Intel Xeon).", "r²SCAN single point with band energies, 4 runs (3 atoms, 243 k-points): from 9 s (bands at 20 k-points) to 15 s (bands at 57 k-points) on 4 vCPUs (Intel Xeon), summing to 50 s.", "r²SCAN+SOC single point with band energies (3 atoms, 196 k-points, with a search for the band edges over many further k-points): 14 s on 16 vCPUs (Intel Xeon).", "Together these used 8.1 vCPU-minutes."]}}